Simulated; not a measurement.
{"formula": "B4C", "space_group": "Cm", "property": "an error bar on a formation energy", "method": {"name": "BEEF-vdW's ensemble, starting from the crystal as relaxed in r²SCAN", "program": "VASP 6.6.1", "settings": {"compare": "elements"}, "run_in": "BEEF-vdW", "as_run": ["Energies in BEEF-vdW, by VASP. Each spread is one standard deviation over its ensemble of functionals, with the structures and densities held.", "The crystal was relaxed again in BEEF-vdW, and its volume grew by 0.8%."], "by_quantity": ["formation energy: BEEF-vdW, with its ensemble's spread"], "in_general": "The crystal, its elements and competing phases are relaxed in BEEF-vdW, a trained functional with an ensemble of variants (Wellendorff et al., 2012). Of our 124 nonmagnetic compounds, 65% had a measured enthalpy within one spread. BEEF-vdW's formation enthalpies were 0.18 eV per atom too shallow for insulators, 0.12 for carbides, nitrides and borides, and about right for intermetallics. The spread misses errors that all variants share, as in NiO. VASP gives the energies, their parts, forces and stresses, and ASE makes the ensemble's members from the parts. Our own scripts step the structures to their minima, take differences between phases, and work out the members' spread and shares.", "caveats": ["Real boron carbide has mostly B₁₁C icosahedra and C–B–C chains, and is rhombohedral because the C takes different places in different icosahedra. In this ordered monoclinic model it always takes the same."]}, "notes": ["Energies in BEEF-vdW, by VASP. Each spread is one standard deviation over its ensemble of functionals, with the structures and densities held.", "It wasn't set against any competing phase."], "values": {"formation_energy_in_BEEF-vdW_in_eV_per_atom": -0.109, "spread_of_the_formation_energy_over_BEEF-vdW's_ensemble_in_eV_per_atom": 0.035}, "structure": {"cell": {"a": 8.753, "b": 5.594, "c": 5.045, "beta": 118.8}, "sites": [["B", "2a", 0, 0, 0], ["B", "2a", 0.1852, 0, 0.6568], ["B", "2a", 0.3834, 0, 0.6312], ["B", "2a", 0.6939, 0, 0.8083], ["B", "4b", 0.0249, 0.1625, 0.324], ["B", "4b", 0.1327, 0.2568, 0.1185], ["B", "4b", 0.2509, 0.2543, 0.5141], ["B", "4b", 0.3566, 0.161, 0.304], ["C", "2a", 0.1965, 0, 0.9944], ["C", "2a", 0.5729, 0, 0.9232], ["C", "2a", 0.8177, 0, 0.701]], "relaxed_in": "r²SCAN", "starting_structure": "a calculated one from the Materials Project"}, "notes_on_the_results": {"notes": ["The crystal was relaxed again in BEEF-vdW, and its volume grew by 0.8%.", "Formation energy: −0.109 eV per atom, with a spread of 0.035, from α-rhombohedral B (space group R-3m) and graphite (space group P6_3/mmc)."], "on_the_method": {"uncertainty_of_the_calculation": {"formation energy": "0.03 eV per atom"}}}, "run_times": {"this_calculation": ["VASP, BEEF-vdW single point, 2 runs (15 atoms): 14 s (48 k-points, light settings) and 60 s (189 k-points) on 32 vCPUs (AMD EPYC).", "The learned potential PET-OMat, finite-difference Hessian to precondition DFT's relaxation (15 atoms): 15 s on 4 vCPUs (AMD EPYC).", "VASP, BEEF-vdW relaxation (15 atoms, 48 k-points, 3 steps): 79 s on 32 vCPUs (AMD EPYC).", "VASP, BEEF-vdW single point with its error ensemble (15 atoms, 189 k-points): 40 s on 32 vCPUs (AMD EPYC).", "VASP, BEEF-vdW single point with its error ensemble, 2 runs: 32 s (4 atoms, 3,872 k-points) and 36 s (12 atoms, 6×6×6 k-mesh) on 16 vCPUs (AMD EPYC).", "Together these used 2.0 vCPU-hours."]}}